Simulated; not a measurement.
{"formula": "CoNi3", "space_group": "Imm2", "property": "magnetic ground state among collinear orders", "method": {"name": "r²SCAN", "program": "dft", "known_error": "On metals of V to Ni other than oxides and halides in our tests, it told rightly whether a magnet has a net moment or is an antiferromagnet in 82 of 96, made strong magnets' net moments 14% too large on average, and gave moments to 13 of 22 that have no magnetic order. Its competing phases and elements may have used any of our builds. Put on one zero, their energies agreed within 0.13 meV per atom in nine of ten, but about one magnetic run in fifty ended in another state."}, "notes": ["The moments are spins alone, and a site's is that within a sphere whose radius is about 0.4 of its atom's shortest bond.", "A label such as Ni1 counts that element's sites, in the structure's order.", "Moments that are too large can reverse the polarisation's sign, as they do in iron.", "r²SCAN puts the magnetic metals Cr, Fe and Co too low in energy beside many of their compounds, so one that has been made can seem unstable, most of all where that element is among its competing phases.", "In our tests r²SCAN made most magnetic metals' net moments too large, a few by over half. A weak moment can be several times too large, and even a large one may not be real."], "caution": "Some of these results are doubtful; see the notes after them.", "values": {"magnetic_order": "ferromagnetic", "kind_of_order_is_decided_in_this_method": true, "net_moment_μB_per_formula_unit": 4.09, "magnetisation_T": 1.13, "site_moments_μB": {"Co": 2.03, "Ni1": 0.79, "Ni2": 0.81}, "spin_polarisation_at_fermi_level_percent": -74, "list_of_orders": [{"order": "parallel spins", "energy_meV_per_magnetic_atom": 0}, {"order": "spins opposed in half of the Ni1–Ni2 pairs at 2.46 Å, none of the Co–Co pairs at 2.46 Å, none of the Ni1–Ni1 pairs at 2.46 Å and half of the Co–Ni2 pairs at 2.46 Å (0.4 to 0.7 μB on Ni)", "energy_meV_per_magnetic_atom": 78}, {"order": "spins opposed in none of the Ni1–Ni2 pairs at 2.46 Å, none of the Co–Co pairs at 2.46 Å, none of the Ni1–Ni1 pairs at 2.46 Å and 1/3 of the Co–Ni2 pairs at 2.46 Å (0.3 to 0.7 μB on Ni)", "energy_meV_per_magnetic_atom": 78}]}, "measured": ["Measured on CoNi3 (alloy, Fm-3m): ordered moment 1.9 μB (for Co, neutron diffuse scattering).", "Measured on Ni3Co (Fm-3m): ordered moment 1.9 μB (for Co, neutron diffraction).", "Measured on Co0.25Ni0.75 (alloy, fcc, Fm-3m): saturation moment per atom 0.876 μB (298 K).", "Measured on Ni3Co (Fm-3m): saturation moment per atom 0.9 μB (extrapolated to 0 K and infinite field, magnetic induction).", "Measured on CoNi3 (alloy, Fm-3m): saturation moment per atom 0.9625 μB (magnetic induction)."], "structure": {"cell": {"a": 2.455, "b": 8.051, "c": 4.277}, "sites": [["Co", "2a", 0, 0, 0], ["Ni", "2b", 0, 0.5, -0.0004], ["Ni", "4d", 0, 0.251, 0.6677]], "relaxed_in": "r²SCAN", "starting_structure": "a calculated one from the Alexandria database"}, "ground_state": {"method": "r²SCAN", "program": "dft", "energy_above_hull_meV_per_atom": 39}, "notes_on_the_results": {"notes": ["By their coarse meshes of k-points, the list's energies can be several meV off.", "The polarisation is averaged over about 0.1 eV, and is negative since it favours the minority spin.", "Another structure of this formula, one built by analogy with a form of CoPt₃, in space group R-3m, lies 24 meV per atom below the crystal.", "This is the lowest state found from 13 collinear starts. The list's distances and energies, per Co or Ni atom, are from rougher runs with fewer k-points, on the structure relaxed from parallel spins. With the two compared states relaxed and with the full k-points, the best other state lies 73 meV per Co or Ni atom higher. The list leaves out further states, from +140 up."]}}